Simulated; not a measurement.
{"reaction": "[In(NO₃)(H₂O)₅]²⁺ + NO₃⁻ ⇌ [In(NO₃)₂(H₂O)₄]⁺ + H₂O", "what": "Binding of NO₃⁻, to give In(III) with 2 × nitrate, at a net charge of +1", "ligand": {"name": "nitrate", "as_a_neutral_molecule": "HNO₃", "SMILES_without_its_movable_protons,_and_with_its_donors_numbered": "[O-:1][N+]([O-:2])=[O:3]"}, "about": "An equilibrium in water at 25 °C and infinite dilution, of the sort that decides what wet etches, cleans and polishes dissolve and keep in solution. A complex here has one central atom, and is given in its lowest form found, with whatever number of bound waters that has. Ions and ligands are crossed to fill series, so many of these species would really precipitate, polymerise or react further, or form too slowly to be seen, and none of that is considered.", "series": ["Binding of NO₃⁻, to give M(III) with 2 × nitrate, at a net charge of +1", "Binding of L, with a charge of −1, to give In(III) with 2 × L, at a net charge of +1", "Binding of NO₃⁻, to give In(III) with n × nitrate, at a net charge of +3 − n"], "method": {"solvent": "There are two models of the water, both inside a continuum. The fuller one gives each solute 12 explicit outer waters, beyond any that are bound to its centre. The other has no outer waters. The continuum has no hydrogen bonds, and hydrates small or highly charged ions too weakly, so without outer waters a reaction that neutralises charge is often too favourable by many powers of ten.", "structures": "The learned potential OrbMol-v2, with a cheap continuum and corrections from DFT, searched the number of bound waters, the donors, the protons' places, the shape and the conformation. The lowest forms were then relaxed in B3LYP-D4 by PySCF, in C-PCM water with SMD's radii, with def2-SVP on H to F, def2-TZVP on heavier atoms (less the main groups' f functions), and diffuse functions on N, chalcogens and halogens. They were ranked by their free energy in ωB97M-V, the main method, less 8 kJ/mol for each bound water, which is our estimate of its gain from outer waters. The lowest was given outer waters, as were any close second and any likely form with one or two more bound waters, which may last only among outer ones. The lowest of those was then taken, by that method and the potential's vibrations, or by DFT's own where those were in doubt. It's used in every method. The model with no outer waters uses the form from which that cluster was begun, which needn't be its own lowest. Except under its clusters, a species is described below as it is with no outer waters.", "outer_waters": "The learned potential searched about 250 arrangements of the outer waters on that form, and B3LYP-D4 relaxed the whole of the likeliest cluster in which the solute keeps its protons and ligands. Its vibrations are from one-sided differences of DFT's forces, less the potential's estimate of their anharmonic error. A solute X has the chemical potential of X(H₂O)₁₂, less that of (H₂O)₁₂ at a twelfth of the liquid's concentration. One minimum so stands for the liquid's many arrangements. Bound waters may come off as it relaxes, which leaves more than 12 outer ones, and those further ones are subtracted at water's own chemical potential. The solute's conformation isn't searched again among the waters, so it may keep an inner hydrogen bond that they would really open. A free ligand, or an ion with only water's ligands, usually has the mean of two or three independent searches. Any CCSD(T) value with outer waters is ωB97M-V's, plus what CCSD(T) changes in the reaction without them, in which each proton is for this counted as H₃O⁺ less H₂O. There is none if a species has another form among the waters.", "free_energies": "All methods share the terms for nuclear motion: a rigid rotor with B3LYP-D4's unscaled harmonic vibrations, from differences of its forces, with Grimme's free-rotor entropy for modes under about 100 cm⁻¹. Small imaginary wavenumbers, which waters' nearly free turns often give, count as real. The terms include the spin's multiplicity and the symmetry number, which for a complex and its clusters is that of its donors on the nearest ideal polyhedron, halved if it's chiral and its ligand isn't. A linear complex has the whole molecule's, if that is larger. Other forms, conformers and orbital degeneracy aren't counted. Solutes are at 1 mol/L, and water is the pure liquid.", "energies": "Final energies are single points by PySCF, in the def2-TZVPD basis with density fitting, in SMD's continuum of water at 25 °C, with SMD18's radii for Br and I and at least 2 Å for each metal. Elements past Kr have def2's scalar-relativistic core potentials, and there is no other relativity, no spin–orbit coupling and no counterpoise correction. The second continuum is C-PCM, with 1.2 times the van der Waals radii (1.32 Å for H, and at least 2.4 Å for metals) and no surface tensions. The values in a vacuum are on the same structures. There most ions with two or more negative charges don't bind their last electrons, which only the basis holds in. CCSD(T) is a composite estimate of its basis limit in a vacuum, with ωB97M-V's solvation energy added: Hartree–Fock in quadruple zeta, MP2's correlation extrapolated from triple and quadruple zeta (both by PySCF), and Psi4's DLPNO-CCSD(T) less its local MP2 in triple zeta, with its normal cut-offs, but for a tight one on pairs and looser ones on triples. The bases are jun-cc-pV(n+d)Z for H, B to F and Al to Cl, cc-pwCVnZ for the d block, and aug-cc-pwCVnZ less its highest diffuse shell for the heavier p block, with core potentials from Cu on. The d block's outer cores and the heavier p block's d shells are correlated, and other cores are frozen. On 14 small reactions of ours, the local approximation was 0.014 eV (0.6% of their mean size) from canonical CCSD(T) on average, and at most 0.04 eV (3%), and bound every complex a little too weakly.", "water": "With outer waters, a water molecule's chemical potential is the step from (H₂O)₁₂ to (H₂O)₁₃, by the means of about 16 searches of each. Without them, it's that of one molecule in the continuum, at 55.34 mol/L.", "properties": "Charges, spins and Wiberg's bond orders are of ωB97M-V's orbitals in SMD, in intrinsic atomic orbitals that are built on the free atoms' Hartree–Fock orbitals. The frontier levels are that calculation's too, where the lowest empty one is often a diffuse state, and the dipole is about the centre of mass.", "tests": "Of 464 species that were searched again with twice the starts, 13 came out over 14 kJ/mol lower with outer waters, which is 2.5 powers of ten in a constant, and 13 as much higher. The largest fall was 25 kJ/mol. Of 925 searches of outer waters on ions that had several, 1 ended over 25 kJ/mol above their middle one, or the lower of two. Such a stray is left out, but wouldn't be noticed in a complex with a ligand, which nearly always has only one. In 189 reactions with no outer waters, ωB97M-V/def2-QZVPPD was 2.9 kJ/mol from the main method on average (4.2% of their free energies' mean size). In 189 reactions with no outer waters, ωB97M-V by Psi4 was 0.9 kJ/mol from the main method on average (1.3% of their free energies' mean size).", "runs": "The runs below include those on rival forms, whose warnings needn't apply to the forms that are used."}, "results": [{"model": "with 12 outer waters", "equation": "[In(NO₃)(H₂O)₅]²⁺ + NO₃⁻ ⇌ [In(NO₃)₂(H₂O)₄]⁺ + H₂O", "known_error": "Against 553 binding constants that were measured, or follow from measured constants, ωB97M-V's values with 12 outer waters were 2.5 powers of ten off on average (50% of their mean size), with a mean error of +1.8. The other methods' average misses were: PBE0-D3(BJ) 3.3, r²SCAN-D4 2.9, CCSD(T) 2.5 (on 131). Between like-charged cases that differ only in the ion or the ligand, the 2741 changes were off by 67% of their measured mean size, and 92% of the 1754 of a power of ten or more had the right sign. Within one oxidation state, the 2708 changes were off by 67% of their measured mean size, and 92% of the 1736 of a power of ten or more had the right sign. The check of ωB97M-V, whose marks were 2 powers of ten, 50% and 85%, was missed. For the 270 with a ligand that we class, like this one, as binding by one donor, the mean error was +0.3, with a standard deviation of 1.9. For the 137 with this case's charges, the mean error was +1.3, with a standard deviation of 2.0. For the 17 with this ion, the mean error was +0.4, with a standard deviation of 2.4. For the 27 with this ligand, the mean error was +0.6, with a standard deviation of 1.5.", "scatter": "Independent searches of one solute's outer waters scatter by about 6 kJ/mol, which here is a standard deviation of about 1.5 in the value.", "log₁₀ K of binding": {"ωB97M-V": 1.5, "PBE0-D3(BJ)": 1.6, "r²SCAN-D4": 2.5, "CCSD(T)": 2.6}, "agreement": "The 4 methods agree in sign, and span 1.1, or 73% of ωB97M-V's value. They share the structures and the model of the water, whose errors aren't in that spread."}, {"model": "with no outer waters", "equation": "[In(NO₃)(H₂O)₅]²⁺ + NO₃⁻ ⇌ [In(NO₃)₂(H₂O)₄]⁺ + H₂O", "known_error": "Against 553 binding constants that were measured, or follow from measured constants, ωB97M-V's values with no outer waters were 9.3 powers of ten off on average (185% of their mean size), with a mean error of +9.3. The other methods' average misses were: PBE0-D3(BJ) 10.0, r²SCAN-D4 10.1, LC-ωPBE-D3(BJ) 10.4, CCSD(T) 9.1 (on 188). Between like-charged cases that differ only in the ion or the ligand, the 2741 changes were off by 121% of their measured mean size, and 93% of the 1754 of a power of ten or more had the right sign. Within one oxidation state, the 2708 changes were off by 120% of their measured mean size, and 93% of the 1736 of a power of ten or more had the right sign. The check of ωB97M-V, whose marks were 2 powers of ten, 50% and 85%, was missed. For the 270 with a ligand that we class, like this one, as binding by one donor, the mean error was +6.9, with a standard deviation of 5.1. For the 137 with this case's charges, the mean error was +7.7, with a standard deviation of 4.2. For the 17 with this ion, the mean error was +11.2, with a standard deviation of 5.1. For the 27 with this ligand, the mean error was +2.0, with a standard deviation of 1.7.", "log₁₀ K of binding": {"ωB97M-V": 1.6, "PBE0-D3(BJ)": 1.0, "r²SCAN-D4": 2.0, "LC-ωPBE-D3(BJ)": 0.8, "CCSD(T)": 2.7}, "agreement": "The 5 methods agree in sign, and span 1.9, or 119% of ωB97M-V's value. They share the structures and the model of the water, whose errors aren't in that spread.", "in_another_continuum": {"ωB97M-V in C-PCM": 5.1}}], "free_energy's_parts_kJ_per_mol": {"ωB97M-V energy in a vacuum": -930.6, "ωB97M-V SMD solvation": 895.6, "B3LYP-D4 nuclear motion, with spin and symmetry": 25.8, "total with no outer waters": -9.2, "ωB97M-V change to the model with outer waters": 0.6, "total with 12 outer waters": -8.5}, "second_search": {"about": "The species were searched again, with twice the starts and other random numbers, and their outer waters once more. The record's other values are the first search's.", "equation": "[In(NO₃)(H₂O)₅]²⁺ + NO₃⁻ ⇌ [In(NO₃)₂(H₂O)₄]⁺ + H₂O", "ωB97M-V's log₁₀ K of binding": {"with 12 outer waters": 2.5, "with no outer waters": 1.8}, "ωB97M-V_free_energy_above_the_first_search's_form_with_no_outer_waters_kJ_per_mol": {"[In(NO₃)(H₂O)₅]²⁺": -7.4, "NO₃⁻": 0.0, "[In(NO₃)₂(H₂O)₄]⁺": -8.2}}, "species": [{"species": "[In(NO₃)(H₂O)₅]²⁺", "spin": "singlet", "coordination_number": 6, "shape": "octahedral", "opposite_each_other": ["H₂O and H₂O", "H₂O and H₂O", "H₂O and O of NO₃"], "bonds_to_the_centre": [{"donor": "O of NO₃", "B3LYP-D4_lengths_Å": [2.185], "ωB97M-V_bond_orders": [0.37]}, {"donor": "H₂O", "B3LYP-D4_lengths_Å": [2.19, 2.197, 2.199, 2.2, 2.206], "ωB97M-V_bond_orders": [0.33, 0.33, 0.32, 0.32, 0.32]}], "ωB97M-V_charges_e": {"In": 1.73, "NO₃": -0.7, "H₂O, on average": 0.19}, "most_positive_proton": {"on": "O", "ωB97M-V_charge_e": 0.451, "B3LYP-D4_bond_length_Å": 0.974}, "ωB97M-V_levels_eV": {"highest filled": -10.963, "lowest empty": -0.152}, "ωB97M-V_dipole_D": 23.43, "ωB97M-V_SMD_solvation_energy_kJ_per_mol": -1092.8, "CCSD_T1_diagnostic": 0.0148, "B3LYP-D4_zero_point_energy_kJ_per_mol": 367.3, "symmetry_number": 4, "searched": {"relaxations by the learned potential": 528, "constitutions ranked by DFT": 22, "forms that DFT began to relax": 15}, "other_forms": [{"form": "[In(NO₃)(H₂O)₅]²⁺", "spin": "singlet", "shape": "pentagonal bipyramidal", "donors": {"O of NO₃": 2, "H₂O": 5}, "free_energy_above_it_with_no_outer_waters_kJ_per_mol": {"ωB97M-V": -5.5, "PBE0-D3(BJ)": 0.4, "r²SCAN-D4": -5.8, "LC-ωPBE-D3(BJ)": -1.5}}, {"form": "[In(NO₃)(H₂O)₆]²⁺", "spin": "singlet", "shape": "capped trigonal prismatic", "donors": {"O of NO₃": 1, "H₂O": 6}, "free_energy_above_it_with_no_outer_waters_kJ_per_mol": {"ωB97M-V": 8.6, "PBE0-D3(BJ)": 17.7, "r²SCAN-D4": 6.1, "LC-ωPBE-D3(BJ)": 17.9}}], "forms_compared_with_outer_waters": {"about": "Each is from its own search, and as DFT left it. Their free energies are by ωB97M-V and the learned potential's vibrations, and are unsure by about 10 kJ/mol. ", "forms": [{"form": "[In(NO₃)(H₂O)₅]²⁺", "spin": "singlet", "shape": "octahedral", "donors": {"O of NO₃": 1, "H₂O": 5}, "free_energy_kJ_per_mol": 0}, {"form": "[In(NO₃)(H₂O)₆]²⁺", "spin": "singlet", "shape": "capped trigonal prismatic", "donors": {"O of NO₃": 1, "H₂O": 6}, "free_energy_kJ_per_mol": 2}]}, "its_clusters_with_outer_waters": [{"hydrogen_bonds_given_to_the_outer_waters": 10, "hydrogen_bonds_taken_from_them": 2, "ωB97M-V_charge_on_them_e": 0.78, "B3LYP-D4_bonds_to_the_centre_Å": {"O of NO₃": [2.214], "H₂O": [2.155, 2.175, 2.195, 2.243, 2.246]}, "ωB97M-V_chemical_potential_less_that_with_no_outer_waters_kJ_per_mol": -50.4}]}, {"species": "NO₃⁻", "spin": "singlet", "ωB97M-V_most_negative_donor's_charge_e": -0.6, "ωB97M-V_levels_eV": {"highest filled": -9.76, "lowest empty": 1.329}, "ωB97M-V_dipole_D": 0.0, "ωB97M-V_SMD_solvation_energy_kJ_per_mol": -255.6, "CCSD_T1_diagnostic": 0.0188, "B3LYP-D4_zero_point_energy_kJ_per_mol": 36.6, "symmetry_number": 6, "searched": {"relaxations by the learned potential": 132, "constitutions ranked by DFT": 1, "forms that DFT began to relax": 1}, "its_clusters_with_outer_waters": [{"hydrogen_bonds_given_to_the_outer_waters": 0, "hydrogen_bonds_taken_from_them": 5, "ωB97M-V_charge_on_them_e": -0.22, "ωB97M-V_chemical_potential_less_that_with_no_outer_waters_kJ_per_mol": 8.0}, {"hydrogen_bonds_given_to_the_outer_waters": 0, "hydrogen_bonds_taken_from_them": 5, "ωB97M-V_charge_on_them_e": -0.22, "ωB97M-V_chemical_potential_less_that_with_no_outer_waters_kJ_per_mol": 6.3}, {"hydrogen_bonds_given_to_the_outer_waters": 0, "hydrogen_bonds_taken_from_them": 6, "ωB97M-V_charge_on_them_e": -0.24, "ωB97M-V_chemical_potential_less_that_with_no_outer_waters_kJ_per_mol": 8.5}]}, {"species": "[In(NO₃)₂(H₂O)₄]⁺", "spin": "singlet", "coordination_number": 6, "shape": "octahedral", "opposite_each_other": ["H₂O and H₂O", "H₂O and H₂O", "O of NO₃ and O of NO₃"], "bonds_to_the_centre": [{"donor": "O of NO₃", "B3LYP-D4_lengths_Å": [2.183, 2.191], "ωB97M-V_bond_orders": [0.37, 0.36]}, {"donor": "H₂O", "B3LYP-D4_lengths_Å": [2.205, 2.206, 2.21, 2.211], "ωB97M-V_bond_orders": [0.32, 0.32, 0.32, 0.31]}], "ωB97M-V_charges_e": {"In": 1.67, "NO₃, on average": -0.71, "H₂O, on average": 0.19}, "most_positive_proton": {"on": "O", "ωB97M-V_charge_e": 0.448, "B3LYP-D4_bond_length_Å": 0.974}, "ωB97M-V_levels_eV": {"highest filled": -10.866, "lowest empty": 0.056}, "ωB97M-V_dipole_D": 3.23, "ωB97M-V_SMD_solvation_energy_kJ_per_mol": -422.0, "CCSD_T1_diagnostic": 0.0162, "B3LYP-D4_zero_point_energy_kJ_per_mol": 349.0, "symmetry_number": 8, "searched": {"relaxations by the learned potential": 792, "constitutions ranked by DFT": 41, "forms that DFT began to relax": 14}, "other_forms": [{"form": "[In(NO₃)₂(H₂O)₄]⁺", "spin": "singlet", "shape": "pentagonal bipyramidal", "donors": {"O of NO₃": 3, "H₂O": 4}, "free_energy_above_it_with_no_outer_waters_kJ_per_mol": {"ωB97M-V": -9.9, "PBE0-D3(BJ)": -5.7, "r²SCAN-D4": -10.9, "LC-ωPBE-D3(BJ)": -6.5}}, {"form": "[In(NO₃)₂(H₂O)₃]⁺", "spin": "singlet", "shape": "pentagonal bipyramidal", "donors": {"O of NO₃": 4, "H₂O": 3}, "free_energy_above_it_with_no_outer_waters_kJ_per_mol": {"ωB97M-V": -7.1, "PBE0-D3(BJ)": -4.2, "r²SCAN-D4": -6.9, "LC-ωPBE-D3(BJ)": -7.8}}], "B3LYP-D4_harmonic_wavenumbers_cm⁻¹": "44 52 54 58 89 92 110 115 115 125 131 134 150 165 171 207 211 221 227 241 292 320 375 381 385 538 555 560 585 716 729 732 742 747 760 765 772 822 822 1064 1066 1320 1323 1512 1513 1577 1578 1591 1596 3692 3693 3698 3705 3775 3775 3776 3782", "B3LYP-D4_atoms_Å": "In 0.000 0.000 0.000; O -2.056 -0.749 0.116; N -3.018 -0.354 -0.661; O -4.109 -0.894 -0.525; O -2.799 0.535 -1.490; O 2.049 0.751 -0.064; N 3.007 0.299 0.688; O 4.113 0.808 0.555; O 2.767 -0.608 1.491; O -0.682 2.095 -0.087; O 0.071 -0.024 -2.210; O 0.653 -2.112 0.001; O -0.060 0.125 2.202; H 0.729 -0.276 2.613; H -1.446 2.201 -0.685; H 1.400 -2.257 0.612; H 0.345 -0.876 -2.594; H -0.800 0.182 -2.598; H -0.010 2.736 -0.381; H -0.833 -0.302 2.612; H -0.038 -2.748 0.255", "forms_compared_with_outer_waters": {"about": "Each is from its own search, and as DFT left it. Their free energies are by ωB97M-V and the learned potential's vibrations, and are unsure by about 10 kJ/mol. ", "forms": [{"form": "[In(NO₃)₂(H₂O)₄]⁺", "spin": "singlet", "shape": "octahedral", "donors": {"O of NO₃": 2, "H₂O": 4}, "free_energy_kJ_per_mol": 0}, {"form": "[In(NO₃)₂(H₂O)₄]⁺", "spin": "singlet", "shape": "pentagonal bipyramidal", "donors": {"O of NO₃": 3, "H₂O": 4}, "free_energy_kJ_per_mol": 6}]}, "its_clusters_with_outer_waters": [{"hydrogen_bonds_given_to_the_outer_waters": 7, "hydrogen_bonds_taken_from_them": 6, "ωB97M-V_charge_on_them_e": 0.53, "B3LYP-D4_bonds_to_the_centre_Å": {"O of NO₃": [2.216, 2.25], "H₂O": [2.173, 2.182, 2.184, 2.197]}, "ωB97M-V_chemical_potential_less_that_with_no_outer_waters_kJ_per_mol": -51.2}], "the_first_cluster's_B3LYP-D4_atoms_Å": "In 0.000 0.000 0.000; O -2.137 0.620 0.331; N -3.127 0.748 -0.462; O -4.214 1.080 0.036; O -2.999 0.547 -1.675; O 2.718 0.544 -1.688; N 3.025 -0.194 -0.758; O 4.192 -0.465 -0.464; O 2.093 -0.728 -0.033; O 0.547 2.104 -0.188; O -0.340 -0.118 -2.167; O -0.529 -2.102 0.155; O -0.019 0.344 2.156; H 0.878 0.423 2.596; H -0.028 2.610 0.451; H -0.228 -2.529 1.024; H -0.149 -1.055 -2.469; H -1.301 0.037 -2.296; H 1.472 2.241 0.182; H -0.600 -0.259 2.705; H -1.526 -2.254 0.103; O 0.307 -2.664 -2.498; H -0.289 -3.249 -2.990; H 0.071 -2.788 -1.555; O -3.501 3.373 1.757; H -3.942 3.378 2.620; H -3.848 2.582 1.303; O 5.257 2.284 -0.108; H 5.193 1.332 -0.308; H 6.023 2.360 0.483; O 1.539 4.646 2.216; H 0.669 4.186 2.211; H 1.707 4.860 3.146; O 2.408 0.713 3.132; H 2.672 1.371 2.434; H 2.469 1.178 3.980; O -4.040 -1.020 2.199; H -4.856 -1.276 2.657; H -4.237 -0.163 1.777; O 2.697 -1.985 2.456; H 2.679 -1.099 2.877; H 2.648 -1.755 1.508; O -1.640 -1.242 3.527; H -2.533 -1.156 3.113; H -1.755 -1.020 4.463; O -3.124 -2.487 0.035; H -3.520 -2.045 0.822; H -3.359 -3.423 0.119; O 2.811 2.479 1.129; H 2.573 3.352 1.523; H 3.706 2.542 0.718; O -0.768 3.108 1.928; H -1.748 3.235 1.887; H -0.638 2.198 2.265; O 0.182 -3.102 2.462; H -0.426 -2.548 2.995; H 1.081 -2.705 2.581"}], "run_times": ["a search by a learned potential (OrbMol-v2, with a cheap continuum), with single points by B3LYP-D4 in C-PCM water in PySCF, 3 runs (3 to 23 atoms): 18 to 339 s each on 8 vCPUs (AMD EPYC).", "relaxation of the likeliest forms by B3LYP-D4 in C-PCM water, in PySCF, 10 runs (20 to 24 atoms): 277 to 1,090 s each on 8 vCPUs (AMD EPYC, Intel Xeon).", "a search by a learned potential (OrbMol-v2, with a cheap continuum), with single points and forces by B3LYP-D4 in C-PCM water in PySCF, 2 runs (23 atoms): 437 to 470 s each on 8 vCPUs (AMD EPYC).", "relaxation of the likeliest forms by B3LYP-D4 in C-PCM water, in PySCF, 3 runs (3 to 4 atoms): 17 to 21 s each on 4 vCPUs (AMD EPYC).", "vibrations by B3LYP-D4 in C-PCM water, in PySCF, 3 runs (3 to 4 atoms): 5 to 17 s each on 4 vCPUs (AMD EPYC, Intel Xeon).", "def2-TZVPD single points in PySCF, in four functionals in SMD water, and in ωB97M-V also in C-PCM and a vacuum, 28 runs (3 to 23 atoms): 11 to 1,151 s each on 4 vCPUs (AMD EPYC, Intel Xeon).", "vibrations by B3LYP-D4 in C-PCM water, in PySCF, 12 runs (18 to 23 atoms): 329 to 760 s each on 16 vCPUs (AMD EPYC, Intel Xeon).", "a search of outer waters by a learned potential (OrbMol-v2, with a cheap continuum), 14 runs (40 to 59 atoms): 620 to 1,981 s each on 32 vCPUs (AMD EPYC, Intel Xeon).", "relaxation with outer waters by B3LYP-D4 in C-PCM water, in PySCF, 14 runs (40 to 59 atoms): 299 to 2,658 s each on 16 vCPUs (AMD EPYC, Intel Xeon).", "def2-TZVPD single points in PySCF, in three functionals in SMD water, 10 runs (56 to 59 atoms): 801 to 1,342 s each on 32 vCPUs (AMD EPYC, Intel Xeon).", "vibrations with outer waters by B3LYP-D4 in C-PCM water, in PySCF, 16 runs (40 to 57 atoms): 1,091 to 2,641 s each on 32 vCPUs (AMD EPYC, Intel Xeon).", "def2-TZVPD single points in PySCF, in three functionals in SMD water, 4 runs (40 atoms): 998 to 1,129 s each on 8 vCPUs (AMD EPYC, Intel Xeon).", "a search by a learned potential (OrbMol-v2, with a cheap continuum), with single points by B3LYP-D4 in C-PCM water in PySCF, 4 runs (4 to 24 atoms): 33 to 537 s each on 16 vCPUs (AMD EPYC, Intel Xeon).", "a search by a learned potential (OrbMol-v2, with a cheap continuum), with single points and forces by B3LYP-D4 in C-PCM water in PySCF, 6 runs (21 to 24 atoms): 401 to 833 s each on 16 vCPUs (AMD EPYC, Intel Xeon).", "def2-TZVPD single points in PySCF, in four functionals in SMD water, and in ωB97M-V also in C-PCM and a vacuum, 3 runs (24 atoms): 691 to 760 s each on 8 vCPUs (AMD EPYC, Intel Xeon)."]}